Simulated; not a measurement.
{"material": "amorphous SiO₂/largely crystalline HfO₂ with an oxide layer of Mo", "family": "dipole layers between amorphous silica and largely crystalline hafnia", "design": {"dopant": "Mo", "codopant": null, "share": 50}, "added_cations_1e14_per_cm2": {"Mo": 7.26}, "method": "Learned potentials made this structure. NEP89 quenched the two films, and PET-MAD relaxed them, and then, with every mass set to 25 u, melted the middle of the stack at 5000 K, held it at 3200 K for 4.5 ps, cooled it to 1400 K in 9 ps and then to 100 K, and relaxed it. r²SCAN at 500 eV (PAW, Γ point, dipole correction) then relaxed it for up to 12 steps, towards 0.12 eV/Å. Atoms tagged 0 stayed where the potentials put them, and those tagged 2 moved as one body. The undoped stacks' and crystalline oxides' values were calculated beforehand in the DFT code, with the same PAW files. A threshold shift is the vacuum step of a blank, which is the same stack with a layer of HfO₂, less this stack's.", "check_against_measurements": "This method missed its check: for six elements, differences between mean shifts were 0.32 V off, where 0.25 was allowed and predicting no change gives 0.44. That supports a large change's direction, and not its size. The other quantities are unchecked. No measured shift was compared for Mo.", "limits": "There is no silicon channel, gate metal or fixed charge, and the layer was put at the interface by hand. The potentials have no explicit long-range electrostatics. PET-MAD's energies favour large dipoles more than r²SCAN's do, so it probably exaggerates differences between layers. The slab's free faces can set its gap. The melt's height is fixed by an assumed volume for each oxide, which the added thickness mostly repeats.", "note": "This is one small glass. Its step scatters from glass to glass by 0.6 to 1.2 V, depending on the layer, so only the mean of many is a prediction. A state's shares are as the DFT code divides it among the atoms, and another division would give other shares.", "zero_of_the_shifts": "The blank only adds HfO₂ to HfO₂, which should shift nothing, yet its vacuum step lies 0.26 ± 0.05 V from that of the stack with no layer, for an unknown cause. So the zero of these shifts is unsure by about that much, and those from the blank were mostly more negative than the measured ones. This layer's mean shift is negative from the blank and positive from the stack with no layer, so the calculation doesn't show which way it moves a threshold.", "threshold_shift_of_all_cells_V": {"mean": -0.252, "standard_error": 0.083, "cells": 124, "mean_from_the_stack_with_no_layer": 0.008}, "r2SCAN": {"vacuum_step_hafnia_less_silica_eV": -1.298, "slab_gap_eV": 1.854, "highest_filled_state_shares": {"O": 0.92, "Si": 0.08, "Hf": 0.0, "Mo": 0.0}, "lowest_empty_state_shares": {"O": 0.39, "Si": 0.0, "Hf": 0.06, "Mo": 0.55}, "threshold_shift_V": -0.531, "largest_force_left_eV_per_angstrom": 0.117, "dopants": {"Mo": {"effective_coordination_number": 4.08, "oxygen_bond_angstrom": 1.791, "share_of_its_oxygens_on_Si": 0.12, "share_of_its_oxygens_on_Hf": 0.62}}, "Si_O_Si_bridges": 45, "oxygens_on_one_Si": 5, "O_O_bonds": 0}, "structure_from_the_learned_potentials": {"cell_angstrom": [10.5, 10.5, 31.0], "elements": "O O Si O O Si O O O O Si Si O Si O O Si Si Si O Si O O O Si Si O O O O Si Si O O O O Si O O O O O Si O Si Si O Si O O O O Si O O O O O O O O Si O Si Si Si O O Si O O O O O Hf O O O O O O Hf Hf Hf Hf O Hf Hf O O O O O O O Hf O Hf O O O O O O Hf O Hf Hf O O Hf O Hf O O O O O Hf Hf Hf O O Hf O O O Hf O O O Hf Hf O O Hf O O O O Hf Hf O O Mo Mo O O O O Mo O O O O O Mo O O O O Mo O O O O O O Mo O Mo O Mo O O O", "tags": "10011100110111100111001010010100011010000001010000110001011001111111010121122121211112211111222221211221122211222122111111112222111221221211222211111111111111111111111111111111", "positions_angstrom": [[2.135, 6.868, 10.234], [4.109, 6.675, 7.534], [1.584, 4.051, 8.058], [8.081, 6.588, 10.504], [6.766, 4.309, 11.208], [1.512, 5.449, 10.715], [2.352, 7.379, 5.781], [8.678, 5.124, 7.675], [3.059, 1.968, 10.056], [8.384, 3.207, 9.667], [1.629, 8.667, 6.502], [7.134, 2.766, 10.688], [9.831, 7.594, 12.496], [1.453, 8.247, 9.684], [3.946, 8.552, 12.308], [1.655, 8.47, 8.128], [7.398, 9.168, 8.591], [10.276, 9.087, 13.045], [5.52, 8.099, 12.334], [2.074, 4.978, 12.128], [3.836, 0.393, 6.359], [2.869, 3.189, 7.59], [5.813, 9.573, 18.406], [0.127, 3.354, 7.893], [3.099, 4.225, 13.098], [7.943, 5.652, 6.311], [7.91, 9.407, 5.491], [9.162, 10.046, 12.347], [6.96, 10.434, 7.67], [1.378, 9.455, 12.764], [5.672, 6.67, 7.954], [6.789, 10.482, 6.05], [5.194, 10.15, 5.809], [1.218, 0.842, 8.337], [0.148, 1.488, 13.939], [5.534, 3.272, 6.716], [9.594, 6.99, 10.982], [0.074, 8.82, 6.014], [6.182, 8.06, 8.65], [6.534, 6.389, 6.623], [7.602, 4.289, 5.438], [2.514, 9.981, 6.107], [3.943, 3.288, 6.36], [2.298, 9.463, 10.389], [9.007, 8.393, 6.216], [2.806, 9.65, 11.933], [3.984, 0.674, 7.965], [2.973, 6.073, 6.528], [8.116, 2.613, 7.341], [3.692, 1.853, 5.606], [10.406, 5.595, 10.853], [1.828, 4.321, 9.622], [9.042, 3.619, 8.189], [3.614, 4.779, 5.706], [7.008, 1.477, 5.405], [5.678, 6.84, 11.266], [8.846, 6.849, 5.664], [10.367, 8.109, 10.057], [5.593, 2.126, 10.504], [8.65, 8.45, 7.815], [5.913, 5.393, 8.922], [2.641, 1.176, 8.745], [6.515, 9.406, 12.12], [7.775, 10.315, 11.536], [4.144, 1.923, 11.248], [6.628, 5.766, 10.471], [5.825, 7.461, 13.798], [3.978, 3.143, 12.291], [7.038, 2.917, 6.175], [7.861, 9.751, 10.01], [1.665, 5.462, 7.28], [3.643, 0.562, 12.043], [0.477, 6.012, 25.588], [2.86, 4.791, 19.8], [1.928, 4.537, 21.658], [8.117, 7.753, 23.58], [5.396, 0.758, 23.775], [3.954, 2.229, 19.136], [8.161, 2.502, 25.534], [1.401, 9.488, 21.718], [0.471, 2.512, 25.594], [2.62, 7.804, 21.516], [8.533, 3.386, 17.296], [2.699, 0.898, 18.088], [5.241, 6.017, 20.409], [0.47, 9.515, 25.595], [6.869, 4.253, 25.161], [7.962, 7.53, 21.33], [9.202, 9.47, 21.922], [4.247, 2.416, 21.812], [3.915, 5.997, 21.921], [6.043, 0.882, 20.184], [8.117, 4.251, 23.576], [8.161, 9.498, 25.54], [5.396, 4.258, 23.771], [1.619, 7.763, 25.166], [0.146, 0.76, 23.778], [10.384, 9.535, 20.241], [2.867, 7.769, 23.579], [3.646, 10.339, 19.686], [2.66, 9.415, 17.304], [8.117, 0.75, 23.582], [5.396, 7.761, 23.773], [1.679, 2.388, 21.543], [2.647, 0.55, 21.437], [0.144, 7.763, 23.779], [4.281, 2.508, 24.06], [6.867, 7.753, 25.164], [1.398, 8.098, 19.579], [0.12, 4.249, 20.787], [1.617, 0.763, 25.169], [8.166, 5.997, 25.534], [9.532, 2.507, 24.063], [9.305, 2.374, 21.926], [5.72, 2.506, 25.588], [2.912, 9.514, 25.539], [5.614, 4.186, 19.622], [10.114, 3.269, 16.006], [8.466, 4.419, 21.245], [9.069, 6.602, 18.152], [0.031, 2.277, 20.23], [1.581, 1.269, 16.283], [9.157, 0.658, 19.997], [7.814, 0.79, 21.476], [2.868, 4.261, 23.575], [2.918, 6.013, 25.53], [2.915, 2.516, 25.537], [9.534, 6.007, 24.062], [4.897, 3.72, 15.472], [6.696, 5.833, 21.715], [1.286, 0.599, 19.754], [9.53, 9.51, 24.066], [6.866, 0.753, 25.166], [4.046, 7.762, 20.002], [5.724, 6.006, 25.585], [4.284, 6.01, 24.057], [1.342, 6.373, 21.792], [0.146, 4.258, 23.777], [9.249, 6.102, 22.041], [6.812, 2.448, 17.136], [1.622, 4.26, 25.164], [4.28, 9.51, 24.064], [5.719, 9.506, 25.592], [2.867, 0.767, 23.582], [9.462, 9.491, 16.437], [1.844, 4.501, 18.268], [4.046, 9.527, 21.967], [7.016, 4.965, 14.443], [1.344, 2.756, 18.562], [8.249, 5.733, 19.726], [0.918, 2.408, 15.104], [0.005, 9.811, 17.87], [8.196, 5.239, 17.059], [6.401, 7.571, 19.878], [0.29, 5.37, 18.21], [2.16, 3.405, 14.183], [5.472, 2.149, 15.92], [6.044, 1.369, 14.533], [8.652, 0.478, 16.288], [4.177, 1.165, 16.734], [2.782, 6.554, 17.749], [1.787, 7.961, 17.815], [3.961, 5.381, 13.79], [6.952, 2.79, 21.301], [10.1, 9.14, 14.688], [2.536, 4.206, 16.755], [8.96, 3.17, 19.173], [8.308, 8.255, 16.985], [5.268, 2.558, 20.342], [5.471, 6.278, 16.347], [5.334, 9.287, 19.979], [9.16, 8.065, 19.691], [5.577, 5.82, 14.72], [7.708, 1.462, 11.524], [0.315, 7.516, 16.901], [6.755, 9.435, 21.314]]}, "structure_after_r2SCAN": {"cell_angstrom": [10.5, 10.5, 31.0], "elements": "O O Si O O Si O O O O Si Si O Si O O Si Si Si O Si O O O Si Si O O O O Si Si O O O O Si O O O O O Si O Si Si O Si O O O O Si O O O O O O O O Si O Si Si Si O O Si O O O O O Hf O O O O O O Hf Hf Hf Hf O Hf Hf O O O O O O O Hf O Hf O O O O O O Hf O Hf Hf O O Hf O Hf O O O O O Hf Hf Hf O O Hf O O O Hf O O O Hf Hf O O Hf O O O O Hf Hf O O Mo Mo O O O O Mo O O O O O Mo O O O O Mo O O O O O O Mo O Mo O Mo O O O", "tags": "10011100110111100111001010010100011010000001010000110001011001111111010121122121211112211111222221211221122211222122111111112222111221221211222211111111111111111111111111111111", "positions_angstrom": [[2.219, 6.839, 10.208], [4.109, 6.675, 7.534], [1.584, 4.051, 8.058], [8.181, 6.507, 10.467], [6.783, 4.265, 11.168], [1.614, 5.426, 10.726], [2.352, 7.379, 5.781], [8.678, 5.124, 7.675], [3.099, 1.964, 10.04], [8.436, 3.193, 9.665], [1.629, 8.667, 6.502], [7.187, 2.736, 10.655], [9.862, 7.596, 12.499], [1.527, 8.218, 9.678], [4.071, 8.523, 12.265], [1.655, 8.47, 8.128], [7.398, 9.168, 8.591], [10.4, 9.09, 12.938], [5.646, 8.097, 12.34], [2.294, 4.967, 12.094], [3.836, 0.393, 6.359], [2.869, 3.189, 7.59], [6.404, 9.582, 18.081], [0.127, 3.354, 7.893], [3.387, 4.226, 12.999], [7.943, 5.652, 6.311], [7.91, 9.407, 5.491], [9.29, 10.061, 12.262], [6.96, 10.434, 7.67], [1.506, 9.369, 12.648], [5.672, 6.67, 7.954], [6.789, 10.482, 6.05], [5.194, 10.15, 5.809], [1.211, 0.875, 8.354], [0.628, 1.354, 13.564], [5.534, 3.272, 6.716], [9.667, 6.943, 11.0], [0.074, 8.82, 6.014], [6.182, 8.06, 8.65], [6.534, 6.389, 6.623], [7.602, 4.289, 5.438], [2.514, 9.981, 6.107], [3.943, 3.288, 6.36], [2.434, 9.428, 10.315], [9.007, 8.393, 6.216], [2.943, 9.609, 11.854], [3.984, 0.674, 7.965], [2.973, 6.073, 6.528], [8.116, 2.613, 7.341], [3.692, 1.853, 5.606], [10.52, 5.57, 10.954], [1.853, 4.299, 9.618], [9.042, 3.619, 8.189], [3.614, 4.779, 5.706], [7.008, 1.477, 5.405], [5.815, 6.828, 11.291], [8.846, 6.849, 5.664], [10.451, 8.065, 10.083], [5.688, 2.048, 10.363], [8.65, 8.45, 7.815], [5.913, 5.393, 8.922], [2.642, 1.182, 8.738], [6.629, 9.401, 12.129], [7.862, 10.318, 11.52], [4.258, 1.876, 11.147], [6.696, 5.736, 10.45], [5.945, 7.508, 13.823], [4.192, 3.11, 12.173], [7.038, 2.917, 6.175], [7.892, 9.752, 9.995], [1.665, 5.462, 7.28], [3.774, 0.526, 11.972], [1.121, 6.014, 25.261], [3.478, 4.783, 19.484], [2.547, 4.522, 21.34], [8.761, 7.755, 23.253], [6.041, 0.76, 23.448], [4.568, 2.146, 18.841], [8.806, 2.504, 25.207], [2.06, 9.482, 21.405], [1.116, 2.514, 25.266], [3.268, 7.782, 21.186], [8.998, 3.266, 17.022], [3.256, 0.85, 17.773], [5.914, 6.017, 20.093], [1.114, 9.517, 25.268], [7.513, 4.255, 24.834], [8.598, 7.536, 21.032], [9.836, 9.455, 21.612], [4.886, 2.428, 21.492], [4.57, 5.998, 21.592], [6.668, 0.852, 19.881], [8.761, 4.253, 23.249], [8.806, 9.5, 25.213], [6.04, 4.26, 23.444], [2.263, 7.765, 24.839], [0.791, 0.762, 23.45], [11.022, 9.492, 19.952], [3.511, 7.771, 23.252], [4.242, 10.28, 19.344], [3.206, 9.391, 16.958], [8.761, 0.752, 23.254], [6.04, 7.763, 23.446], [2.311, 2.376, 21.216], [3.29, 0.541, 21.106], [0.789, 7.765, 23.452], [4.925, 2.511, 23.734], [7.512, 7.756, 24.837], [2.046, 8.062, 19.275], [0.753, 4.241, 20.439], [2.261, 0.765, 24.842], [8.81, 5.999, 25.208], [10.176, 2.509, 23.736], [9.943, 2.375, 21.6], [6.364, 2.508, 25.261], [3.557, 9.516, 25.212], [6.222, 4.175, 19.296], [10.476, 3.102, 15.652], [9.104, 4.401, 20.951], [9.666, 6.496, 17.844], [0.66, 2.264, 19.892], [1.951, 1.101, 16.023], [9.796, 0.627, 19.7], [8.44, 0.785, 21.153], [3.512, 4.263, 23.248], [3.562, 6.015, 25.203], [3.559, 2.518, 25.21], [10.178, 6.009, 23.735], [5.662, 3.541, 14.805], [7.328, 5.847, 21.421], [1.906, 0.59, 19.447], [10.174, 9.512, 23.739], [7.51, 0.755, 24.839], [4.71, 7.744, 19.685], [6.368, 6.009, 25.258], [4.929, 6.012, 23.73], [1.99, 6.358, 21.496], [0.79, 4.26, 23.45], [9.883, 6.092, 21.715], [7.168, 2.484, 16.963], [2.266, 4.262, 24.837], [4.924, 9.512, 23.737], [6.363, 9.508, 25.265], [3.512, 0.769, 23.255], [9.899, 9.518, 16.361], [2.508, 4.488, 17.939], [4.706, 9.534, 21.627], [7.526, 5.211, 14.008], [1.986, 2.736, 18.205], [8.827, 5.648, 19.404], [1.303, 2.229, 14.826], [0.6, 9.736, 17.686], [8.78, 5.137, 16.758], [7.066, 7.584, 19.541], [0.913, 5.302, 17.792], [2.53, 3.383, 14.132], [6.035, 2.044, 15.603], [6.793, 1.029, 14.486], [9.127, 0.547, 16.398], [4.578, 1.238, 16.31], [3.33, 6.565, 17.398], [2.319, 7.955, 17.488], [4.302, 5.34, 13.666], [7.589, 2.772, 20.959], [10.324, 9.224, 14.579], [3.377, 4.195, 16.528], [9.579, 3.111, 18.838], [8.792, 8.25, 16.89], [5.893, 2.546, 20.008], [6.008, 5.942, 16.194], [5.968, 9.281, 19.663], [9.85, 7.962, 19.429], [5.998, 5.739, 14.513], [7.757, 1.462, 11.534], [0.816, 7.523, 16.598], [7.386, 9.423, 21.014]]}, "run_times": ["melt and quench of 2 cells with the learned potential PET-MAD, 64 runs (176 atoms): 2,245 to 7,920 s each on 4 vCPUs (AMD EPYC, Intel Xeon).", "r²SCAN relaxation, 128 runs (176 atoms): 134 to 1,519 s each on 16 vCPUs (AMD EPYC, Intel Xeon).", "HSE06 single point, 4 runs (176 atoms): 613 to 1,022 s each on 16 vCPUs (AMD EPYC, Intel Xeon)."]}